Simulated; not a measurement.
{"material": "amorphous Sb₂₅As₁₄Se₆₁", "family": "selector and phase-change alloys", "design": {"base": "Se", "second": "Sb", "second_percent": 25, "third": "As", "third_percent": 14, "fourth": null, "fourth_percent": 0}, "nominal_atomic_percent": {"As": 14.0, "Sb": 25.0, "Se": 61.0}, "method": "One cell of this glass. A learned potential (a NEP) made a melt of about 100 atoms at 1400 K. The DFT code then cooled it on r²SCAN+rVV10's own forces, from 1200 to 300 K at 14 K/ps under 0.3 GPa, at Γ, with large-core PAW datasets, a cutoff of 300 eV, a smearing of 0.15 eV, steps of 10 fs and a loose convergence of the electrons. It then relaxed the atoms and the volume at 0 K, with its usual datasets. One cell's values scatter about the glass's. The load was chosen to bring six trial glasses near their measured densities when a learned potential cooled them. So fast a quench leaves more disorder than a real glass has, and the composition may really crystallise or unmix. The DFT code calculated the cells in r²SCAN+rVV10 at Γ, without spin. A cell counts as relaxed if no force is over 0.15 eV/Å. A learned potential proposes how the ions follow a strain or a field, and directions in which it slides are pinned. That can leave one cell's modulus a fifth too high. The moduli are Voigt's averages, an upper bound. Neighbours are counted within 0.4 Å of the sum of their covalent radii but not across four-membered rings, and their means are over the atoms. The mean bond length averages each kind of bond's median. The formation energy is from the elements' crystals, in the same build and at the same cutoff but on their own k-meshes, with no correction. The electrons' responses are plain r²SCAN's. ε∞ and the Born charges are by perturbation theory, on a shifted 2×2×2 mesh. The spectrum is the DFT code's, of independent electrons on a 2×2×2 mesh, with the empty bands raised by HSE06's shift. Tauc's line is fitted where α is 100,000 to 400,000 per cm. The index is at 1550 nm, from that spectrum alone. The index leaves out the defects' absorption, below the Tauc gap or under 0.25 eV in r²SCAN. From that cut up to the foot of the range of Tauc's fit, or to 0.2 eV above the cut if that is higher, ε₂ is capped by a curve of Tauc's form, (1 − cut/E)², which is scaled to meet the spectrum there, so that ε₂ falls to zero with no step. That shape is a choice. The cut, and the share of ε₂ that the cap keeps, are the whole glass's. A nearly gapless cell's index can be a fifth from the others'. In plain r²SCAN this cell's gap is 1.25 eV at Γ, but 1.13 eV on the spectrum's mesh, so a gap at Γ overstates its band gap.", "check_against_measurements": "None of these values has been checked against measurements.", "atoms_in_the_cell": {"As": 14, "Sb": 26, "Se": 62}, "density_g_per_cm3": 4.756, "youngs_modulus_gpa": null, "mean_coordination": 2.471, "mean_bond_length_angstrom": 2.554, "formation_energy_ev_per_atom": -0.116, "static_dielectric_constant": 16.704, "refractive_index": 2.933, "tauc_gap_ev": 1.479, "bulk_modulus_gpa": null, "shear_modulus_gpa": null, "electronic_dielectric_constant": 8.524, "hse06_gap_between_levels_at_gamma_ev": 1.65, "failures": [], "structure_relaxed_by_dft": {"cubic_cell_side_angstrom": 14.707, "positions_angstrom": {"As": [[10.115, 14.417, 13.028], [13.84, 10.154, 9.892], [14.173, 8.255, 6.998], [14.598, 11.606, 4.237], [11.667, 12.702, 6.544], [8.236, 11.624, 10.728], [7.872, 4.556, 13.27], [5.986, 9.578, 0.632], [4.954, 9.591, 5.985], [9.888, 3.054, 13.209], [6.861, 0.355, 10.939], [11.017, 11.701, 8.785], [0.8, 8.603, 2.561], [2.964, 7.559, 0.142]], "Sb": [[13.124, 8.022, 12.858], [12.348, 9.497, 1.746], [2.259, 3.914, 4.352], [9.8, 3.366, 9.287], [0.015, 0.089, 2.73], [5.897, 4.553, 9.511], [3.874, 1.553, 6.917], [2.508, 3.35, 10.654], [1.922, 6.821, 12.356], [14.32, 4.666, 6.53], [3.102, 7.239, 8.106], [10.031, 10.28, 13.512], [5.306, 13.29, 14.597], [4.495, 12.961, 3.484], [1.632, 13.239, 12.745], [5.967, 5.256, 2.743], [10.889, 13.847, 3.017], [11.743, 2.489, 2.447], [6.426, 13.569, 7.371], [0.716, 13.629, 9.279], [6.892, 8.5, 8.892], [2.295, 10.146, 0.829], [8.866, 3.516, 5.58], [9.58, 6.07, 1.462], [13.462, 2.592, 9.105], [8.41, 7.499, 5.172]], "Se": [[10.37, 9.204, 4.945], [7.181, 10.021, 5.32], [7.868, 4.04, 1.482], [1.553, 1.825, 5.759], [0.648, 1.653, 14.128], [14.097, 13.702, 11.552], [12.602, 0.67, 0.82], [7.015, 0.089, 5.067], [4.792, 10.826, 13.645], [2.277, 6.71, 2.304], [2.953, 2.769, 2.105], [5.008, 10.213, 8.351], [9.779, 9.49, 1.293], [6.699, 12.816, 1.98], [2.6, 12.31, 10.582], [8.828, 6.676, 13.671], [3.074, 4.601, 8.276], [11.74, 9.418, 8.923], [2.587, 1.07, 12.789], [12.718, 0.365, 4.433], [14.472, 4.417, 3.902], [8.717, 11.247, 8.379], [12.204, 8.083, 3.973], [12.22, 0.295, 9.446], [4.393, 9.837, 2.41], [0.151, 8.035, 9.337], [1.41, 7.143, 6.041], [5.007, 0.806, 4.06], [11.198, 4.095, 0.265], [1.391, 3.576, 0.492], [8.994, 5.183, 7.639], [9.657, 12.839, 5.25], [5.332, 6.946, 10.319], [7.303, 9.461, 11.248], [10.799, 0.002, 7.553], [9.228, 14.678, 10.771], [14.174, 12.362, 1.935], [12.541, 10.734, 13.455], [5.028, 7.167, 6.278], [14.56, 5.501, 12.692], [5.309, 7.366, 14.471], [6.374, 4.19, 5.072], [12.389, 2.868, 6.81], [6.096, 12.772, 10.635], [3.16, 13.589, 1.336], [7.355, 7.489, 2.754], [3.066, 1.176, 9.432], [13.026, 7.265, 0.609], [8.308, 4.988, 10.781], [1.295, 13.427, 4.818], [1.786, 10.128, 4.207], [4.847, 3.727, 11.743], [14.491, 11.533, 8.024], [12.561, 6.482, 6.883], [6.871, 1.138, 8.626], [9.462, 1.319, 2.945], [8.66, 1.25, 14.157], [11.955, 4.279, 10.386], [10.184, 5.261, 4.275], [0.782, 9.154, 12.68], [3.866, 13.654, 7.069], [9.012, 12.614, 14.194]]}}, "notes_on_the_results": {"why_null": "Values of youngs_modulus_gpa, bulk_modulus_gpa and shear_modulus_gpa that aren't known to be sound are left out."}, "run_times": ["melt and quench on a learned NEP in LAMMPS, and an anneal on PET-MAD-S 1.6, of which only 4 hot melts are used here, 6 runs (98 to 102 atoms): 1,088 to 1,396 s each on 4 vCPUs (AMD EPYC).", "r²SCAN+rVV10 dynamics in the DFT code, for one of a quench's four stages, 16 runs (98 to 102 atoms): 187 to 305 s each on one H100.", "r²SCAN+rVV10 relaxation, 4 runs (98 to 102 atoms): 120 to 139 s each on 8 vCPUs (AMD EPYC).", "r²SCAN optical spectrum and HSE06 levels in the DFT code, 4 runs (98 to 102 atoms): 123 to 148 s each on 16 vCPUs (AMD EPYC).", "r²SCAN+rVV10 elastic constants in the DFT code, with the ions' moves proposed by the learned potential PET-MAD-S 1.6, 4 runs (98 to 102 atoms): 182 to 715 s each on 16 vCPUs (AMD EPYC, Intel Xeon).", "r²SCAN response to a field in the DFT code, 4 runs (98 to 102 atoms): 23 to 29 s each on one H100.", "r²SCAN+rVV10 force constants in the DFT code, along moves proposed by the learned potential PET-MAD-S 1.6, 4 runs (98 to 102 atoms): 126 to 176 s each on 16 vCPUs (AMD EPYC)."]}